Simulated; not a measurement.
{"formula": "SrAuIn", "space_group": "Pnma", "property": "surface energy and work function", "of": {"face": "(1 0 0)", "termination": "Sr, with In at 1.00 Å beneath it as cut"}, "method": {"name": "r²SCAN on a slab", "program": "dft", "known_error": "In our r²SCAN tests, work functions were 0.2 eV too low on average and up to 0.7 (37 faces of 16 crystals), and five elements' mean surface energies within 21% of measurement; compounds' are untested."}, "notes": ["The surface stress is rough: in our test on one face of a metal, it went from 0.8 to 1.9 N/m with the mesh and the thickness.", "The cut breaks 14.7 Sr–In (3.50 to 3.56 Å), 9.8 Sr–Au (3.43 Å), 4.9 Au–In (2.90 Å) and 4.9 Sr–Sr (3.95 Å) bonds per nm², for the two new faces together.", "The slab is bare and stoichiometric. A learned potential (PET-OMat) chose its cut and starting positions, from which r²SCAN relaxed it. A reconstruction may have been missed, and no other thickness was tried.", "The values leave out spin–orbit coupling."], "structure": {"cell": {"a": 7.728, "b": 4.798, "c": 8.504}, "sites": [["Sr", "4c", 0.0256, 0.25, 0.1831], ["Au", "4c", 0.2834, 0.25, 0.884], ["In", "4c", 0.1548, 0.25, 0.5663]], "relaxed_in": "r²SCAN", "starting_structure": "a calculated one from the Materials Project", "slab": {"atoms": 24, "thickness_A": 15.5, "surface_cell": {"a": 4.8, "b": 8.5, "gamma": 90.0}}}, "values": {"surface_energy_J_per_m2": 0.82, "work_function_eV": 2.53, "tensile_surface_stress_averaged_over_directions_N_per_m": 0.6, "outer_atoms_move_out_from_slab_middle_A": {"Sr": -0.18}}, "ground_state": {"method": "r²SCAN", "program": "dft", "energy_above_hull_meV_per_atom": 0, "magnetic_order": "none"}, "run_times": {"this_property": ["The learned potential PET-OMat, first guess at the structure, which DFT may not use (12 atoms): 8 s on 4 vCPUs (Intel Xeon).", "The learned potential PET-OMat, screening and relaxations of candidate slabs, 3 runs (at most 112 atoms): from 47 s (1 face) to 2.9 min (14 faces) on 16 vCPUs, summing to 4.5 min.", "r²SCAN relaxation in a fixed cell, 4 runs (24 atoms, cell with vacuum): from 38 s (40 k-points, 4 steps) to 69 s (40 k-points, 5 steps) on 16 vCPUs (AMD EPYC), summing to 3.5 min.", "r²SCAN single point, 7 runs: from 24 s (12 atoms, 672 k-points) to 89 s (24 atoms, 84 k-points, cell with vacuum) on 16 vCPUs (AMD EPYC), summing to 4.9 min.", "Together these used 3.4 vCPU-hours.", "These runs were for 4 cuts of its faces together."]}}